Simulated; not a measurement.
{"formula": "Sr3PuRe2N8", "space_group": "P-3m1", "property": "Bader charges", "method": {"name": "r²SCAN, with Bader's analysis of the density", "program": "our DFT code", "known_error": "In our tests on over 100 crystals, our DFT code's and VASP's mean charges of an element differed by 0.01 e in the median, and by about 0.3 e at most, in perchlorates, where our DFT code's match a calculation with all the electrons."}, "notes": ["Sites are numbered by element in the order of the structure's list, and are given only where an element's atoms differ by 0.05 e or more.", "A Bader charge is not an oxidation state: in a salt it's usually smaller, and in an alloy it also counts how the atoms share the space.", "Our own script averages the atoms' charges, and gives any maximum of the density on a bond between two like atoms of a non-metal or metalloid to those atoms.", "The values leave out spin–orbit coupling.", "The remaining notes are on the crystal's structure and ground state.", "A partly filled 5f shell has several states in r²SCAN, and a calculation can end in one that is up to 0.1 eV per atom above the lowest, with another gap and another ranking of the magnetic orders.", "r²SCAN puts the filled 5f levels of plutonium too high and the empty ones too low, so the real gap may be much wider than r²SCAN's.", "r²SCAN can choose the wrong magnetic order, or give one to a crystal that really has none."], "caution": "The crystal's structure or ground state is in some doubt; see the notes after the results.", "values": {"mean_charges_e": {"Sr": 1.59, "Pu": 2.18, "Re": 2.25, "N": -1.43}, "charges_of_unlike_sites_e": {"Sr1": 1.65, "Sr2": 1.56, "N1": -1.29, "N2": -1.48}, "mean_basin_volumes_Å3": {"Sr": 18.3, "Pu": 16.0, "Re": 12.6, "N": 16.9}}, "structure": {"cell": {"a": 5.976, "c": 7.466}, "sites": [["Sr", "1a", 0, 0, 0], ["Sr", "2d", "1/3", "2/3", 0.337], ["Pu", "1b", 0, 0, 0.5], ["Re", "2d", "1/3", "2/3", 0.7831], ["N", "2d", "1/3", "2/3", 0.017], ["N", "6i", 0.1693, 0.8307, 0.6925]], "relaxed_in": "r²SCAN", "starting_structure": "a calculated one from the Alexandria database"}, "ground_state": {"method": "r²SCAN", "program": "our DFT code", "energy_above_hull_meV_per_atom": 0, "magnetic_order": "antiferromagnetic"}, "notes_on_the_results": {"notes": ["The remaining notes are on the crystal's structure and ground state.", "The ground state's moments on plutonium are the spins alone, without the orbital moments that spin–orbit coupling brings. The real moments on plutonium, and their order, may be quite different, or they may vanish."]}, "run_times": {"this_property": ["Our DFT code, r²SCAN single point with Bader charges (28 atoms, 120 k-points, spin-polarised): 56 s on 16 vCPUs (AMD EPYC)."]}}